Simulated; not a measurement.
{"material": "amorphous Sc₀.₆Ga₀.₄O₁.₅ on monolayer WSe₂", "family": "amorphous insulators on monolayer channels", "design": {"channel": "WSe2", "host": "Sc", "guest": "Ga", "share": 0.4, "nitrogen": 0}, "what": "one cell of amorphous Sc₀.₆Ga₀.₄O₁.₅", "formula": "Ga18Sc28O69", "method": "Quenched from the melt with the learned potential PET-MAD, which also gave the vibrations, and relaxed with its cell in r²SCAN (our DFT code). The gap with vibrations is from one snapshot, so its difference from the gap at rest is noisy. A gap is at Γ. It passes over one filled level for every 20 anions, and up to as many empty ones that are spread over fewer than ten atoms. The optical permittivity is from r²SCAN in VASP.", "check_against_measurements": {"summary": "This method failed its check, against 20 barriers for holes by photoemission on MoS₂ and WS₂ of one or more layers. A change of insulator was 1.31 eV off (root mean square), where 0.5 was allowed and predicting no change gives 1.28. The values were 1.0 eV off, and the worst, one each of TiO₂ and ZnO, 2.5 eV. Three changes of channel on silica were 0.95 eV off, against 0.57. Six conduction edges by internal photoemission were from 0.4 eV too low to 1.4 eV too high. These figures are from before hydrogen was tethered to the anions in the melt. The channel's gap, which the barrier for electrons subtracts, is unchecked, as are the density, the permittivity and the bonds.", "properties": {}}, "caveats": ["By our own rule, a cell is partly crystallised if its cations' strongest Bragg peak is over half a perfect crystal's. Glassy ones have 0.15 to 0.4 of it, and some lie between.", "The hybrid's gaps of these glasses can miss those of real films by about 2 eV either way. Silica's is 9.9 eV against a measured 8.9 (Afanas'ev and Stesmans, 2000)."], "quench_ps": 14.1, "partly_crystallised": false, "density_g_cm3": 3.943, "optical_permittivity_zz": 3.637, "gap_ev": {"r2scan": 3.983, "hse06": 5.043, "dielectric_dependent_pbe0": 6.024, "dielectric_dependent_pbe0_with_vibrations": 5.488}, "cations": {"Ga": {"anions_around": 4.333, "median_bond_angstrom": 1.88}, "Sc": {"anions_around": 5.786, "median_bond_angstrom": 2.111}}, "largest_force_left_ev_angstrom": 0.021, "structure_from_learned_potential": {"lattice_angstrom": [[11.494, 0.0, 0.0], [0.0, 11.494, 0.0], [0.0, 0.0, 11.494]], "sites_fractional": [["O", 0.0077, 0.9213, 0.6813], ["O", 0.5863, 0.2331, 0.8662], ["O", 0.2151, 0.61, 0.3823], ["O", 0.848, 0.2981, 0.9623], ["Sc", 0.9522, 0.6174, 0.0504], ["Sc", 0.2425, 0.8898, 0.5809], ["Ga", 0.0517, 0.8435, 0.0422], ["Sc", 0.9886, 0.9128, 0.5015], ["O", 0.9691, 0.8376, 0.337], ["Sc", 0.9595, 0.7713, 0.7703], ["O", 0.7292, 0.507, 0.5611], ["Sc", 0.5773, 0.0982, 0.9787], ["Sc", 0.7284, 0.3212, 0.4929], ["O", 0.4708, 0.8518, 0.2828], ["Ga", 0.6054, 0.4778, 0.6723], ["Sc", 0.9979, 0.3338, 0.8788], ["Ga", 0.8259, 0.2281, 0.1038], ["O", 0.5005, 0.5768, 0.7519], ["O", 0.6959, 0.4938, 0.8105], ["Ga", 0.7477, 0.0366, 0.4284], ["O", 0.4619, 0.3195, 0.1349], ["Ga", 0.4464, 0.3289, 0.4779], ["O", 0.3833, 0.9557, 0.5086], ["Ga", 0.9004, 0.489, 0.3173], ["O", 0.1006, 0.7007, 0.1454], ["O", 0.3296, 0.4041, 0.3963], ["Ga", 0.4523, 0.084, 0.4463], ["Sc", 0.0673, 0.3514, 0.1374], ["O", 0.0875, 0.2397, 0.9995], ["O", 0.5047, 0.4722, 0.5362], ["O", 0.6525, 0.7548, 0.1585], ["O", 0.7079, 0.9878, 0.0123], ["O", 0.6724, 0.214, 0.1296], ["Ga", 0.8683, 0.5891, 0.5813], ["O", 0.5956, 0.5303, 0.235], ["O", 0.6851, 0.7261, 0.4334], ["O", 0.8117, 0.9234, 0.5242], ["O", 0.4587, 0.1935, 0.5655], ["O", 0.4736, 0.648, 0.3883], ["Sc", 0.3266, 0.2259, 0.193], ["Sc", 0.4807, 0.6877, 0.2118], ["Sc", 0.7485, 0.8124, 0.9906], ["O", 0.9978, 0.5986, 0.675], ["Sc", 0.9079, 0.9722, 0.2118], ["O", 0.6484, 0.3196, 0.6601], ["O", 0.546, 0.0163, 0.8131], ["O", 0.5534, 0.5511, 0.0205], ["O", 0.3952, 0.7692, 0.0841], ["Sc", 0.626, 0.5577, 0.4138], ["O", 0.5902, 0.0282, 0.3821], ["Sc", 0.3975, 0.4642, 0.0558], ["Ga", 0.2528, 0.8614, 0.8405], ["Sc", 0.478, 0.8136, 0.4666], ["O", 0.3355, 0.5738, 0.1762], ["O", 0.2374, 0.9865, 0.7429], ["O", 0.9036, 0.6136, 0.425], ["O", 0.8453, 0.8746, 0.859], ["O", 0.1058, 0.1993, 0.2748], ["Sc", 0.1279, 0.7496, 0.3212], ["Ga", 0.2293, 0.4812, 0.2858], ["O", 0.3055, 0.5598, 0.932], ["Sc", 0.8175, 0.7493, 0.307], ["O", 0.8169, 0.7194, 0.6644], ["Sc", 0.8943, 0.2064, 0.6541], ["O", 0.6228, 0.7657, 0.8737], ["O", 0.2155, 0.8554, 0.9954], ["O", 0.0202, 0.7247, 0.9294], ["O", 0.3483, 0.741, 0.5597], ["Sc", 0.6038, 0.1503, 0.703], ["O", 0.1102, 0.775, 0.5128], ["O", 0.2409, 0.3764, 0.1547], ["O", 0.5762, 0.8433, 0.622], ["Sc", 0.7329, 0.3268, 0.8334], ["Ga", 0.0999, 0.0903, 0.0518], ["O", 0.1332, 0.0065, 0.481], ["O", 0.24, 0.876, 0.2855], ["Ga", 0.0863, 0.0332, 0.7679], ["O", 0.3935, 0.7948, 0.8124], ["O", 0.0356, 0.1805, 0.7529], ["O", 0.0184, 0.4633, 0.0065], ["O", 0.8427, 0.5961, 0.203], ["Sc", 0.3429, 0.9224, 0.1431], ["Ga", 0.1348, 0.6504, 0.6152], ["Sc", 0.8514, 0.0363, 0.909], ["Ga", 0.5356, 0.8615, 0.7796], ["Ga", 0.6911, 0.5963, 0.1183], ["Ga", 0.9662, 0.226, 0.3518], ["O", 0.8997, 0.0787, 0.3627], ["O", 0.9115, 0.293, 0.4869], ["O", 0.4857, 0.0226, 0.1087], ["Sc", 0.6109, 0.3441, 0.2274], ["Ga", 0.6079, 0.6072, 0.8784], ["O", 0.0431, 0.9975, 0.9237], ["O", 0.781, 0.1353, 0.7781], ["Sc", 0.3486, 0.5733, 0.4906], ["O", 0.8874, 0.3508, 0.7408], ["O", 0.7335, 0.1501, 0.5464], ["O", 0.252, 0.5435, 0.6381], ["O", 0.1771, 0.7494, 0.7452], ["O", 0.256, 0.0898, 0.1107], ["Ga", 0.7214, 0.8047, 0.5755], ["Sc", 0.1839, 0.042, 0.3197], ["O", 0.5757, 0.2954, 0.386], ["O", 0.7803, 0.6301, 0.9877], ["O", 0.344, 0.128, 0.3354], ["Sc", 0.2528, 0.6794, 0.05], ["O", 0.8938, 0.8247, 0.1043], ["O", 0.9062, 0.093, 0.0805], ["Sc", 0.6007, 0.9392, 0.2158], ["Sc", 0.3364, 0.6282, 0.7696], ["O", 0.9052, 0.3079, 0.2186], ["O", 0.7584, 0.9211, 0.2879], ["O", 0.7529, 0.4237, 0.3474], ["O", 0.0764, 0.9673, 0.1589], ["O", 0.0575, 0.4643, 0.2774]]}, "structure_after_r2scan": {"lattice_angstrom": [[11.607, -0.066, 0.156], [-0.066, 11.741, 0.278], [0.156, 0.278, 11.188]], "sites_fractional": [["O", 0.0068, 0.8783, 0.6836], ["O", 0.5497, 0.2326, 0.8619], ["O", 0.2228, 0.6145, 0.3654], ["O", 0.8078, 0.3195, 0.9964], ["Sc", 0.9659, 0.6172, 0.0525], ["Sc", 0.2357, 0.8804, 0.5751], ["Ga", 0.055, 0.8465, 0.0452], ["Sc", 0.9824, 0.8977, 0.5026], ["O", 0.961, 0.8307, 0.3394], ["Sc", 0.9245, 0.7547, 0.7856], ["O", 0.731, 0.5023, 0.559], ["Sc", 0.5746, 0.0813, 0.9397], ["Sc", 0.7315, 0.3268, 0.4948], ["O", 0.4911, 0.8749, 0.2567], ["Ga", 0.604, 0.4826, 0.6715], ["Sc", 0.9649, 0.3487, 0.9091], ["Ga", 0.8246, 0.2216, 0.1283], ["O", 0.5112, 0.5954, 0.7404], ["O", 0.6842, 0.4885, 0.8178], ["Ga", 0.7399, 0.0383, 0.4437], ["O", 0.4938, 0.3295, 0.1214], ["Ga", 0.4431, 0.344, 0.4804], ["O", 0.3747, 0.9644, 0.5036], ["Ga", 0.9173, 0.4865, 0.3194], ["O", 0.1032, 0.7055, 0.1457], ["O", 0.328, 0.4172, 0.4047], ["Ga", 0.4439, 0.0955, 0.4467], ["Sc", 0.0895, 0.3353, 0.1488], ["O", 0.0683, 0.2375, 0.9984], ["O", 0.5011, 0.4814, 0.5381], ["O", 0.6711, 0.7385, 0.156], ["O", 0.6934, 0.9841, 0.026], ["O", 0.6853, 0.1835, 0.1994], ["Ga", 0.8717, 0.5794, 0.587], ["O", 0.6077, 0.5247, 0.2323], ["O", 0.7142, 0.7085, 0.4228], ["O", 0.806, 0.9219, 0.5341], ["O", 0.4447, 0.2028, 0.5644], ["O", 0.4887, 0.6642, 0.3796], ["Sc", 0.3691, 0.2072, 0.1549], ["Sc", 0.4999, 0.6976, 0.1984], ["Sc", 0.7431, 0.8194, 0.9975], ["O", 0.9896, 0.5983, 0.6974], ["Sc", 0.9075, 0.9769, 0.2208], ["O", 0.6423, 0.3245, 0.6634], ["O", 0.5366, 0.0111, 0.7852], ["O", 0.5607, 0.571, 0.0198], ["O", 0.4042, 0.7763, 0.0775], ["Sc", 0.6302, 0.5581, 0.4078], ["O", 0.5853, 0.0363, 0.396], ["Sc", 0.4103, 0.4705, 0.0547], ["Ga", 0.2587, 0.8597, 0.837], ["Sc", 0.4731, 0.8333, 0.4461], ["O", 0.3484, 0.5738, 0.1738], ["O", 0.2221, 0.9804, 0.735], ["O", 0.9436, 0.5809, 0.4415], ["O", 0.8415, 0.8853, 0.8611], ["O", 0.1023, 0.1938, 0.2869], ["Sc", 0.129, 0.7508, 0.3238], ["Ga", 0.2393, 0.4795, 0.2815], ["O", 0.3164, 0.571, 0.9328], ["Sc", 0.8133, 0.7575, 0.2767], ["O", 0.8025, 0.7027, 0.6626], ["Sc", 0.8614, 0.198, 0.671], ["O", 0.6314, 0.7744, 0.863], ["O", 0.2219, 0.8563, 0.9966], ["O", 0.0247, 0.7338, 0.9288], ["O", 0.3484, 0.7493, 0.5417], ["Sc", 0.5754, 0.1647, 0.6892], ["O", 0.1096, 0.7645, 0.5115], ["O", 0.2651, 0.3631, 0.1506], ["O", 0.5756, 0.8352, 0.5986], ["Sc", 0.7065, 0.3211, 0.8483], ["Ga", 0.1009, 0.0893, 0.0471], ["O", 0.1245, 0.9916, 0.4719], ["O", 0.2482, 0.8776, 0.2809], ["Ga", 0.0678, 0.9937, 0.7676], ["O", 0.3994, 0.7996, 0.806], ["O", 0.9711, 0.1115, 0.7605], ["O", 0.021, 0.4627, 0.0173], ["O", 0.8553, 0.5939, 0.2029], ["Sc", 0.3555, 0.9242, 0.1395], ["Ga", 0.1273, 0.648, 0.6309], ["Sc", 0.8552, 0.0415, 0.9103], ["Ga", 0.54, 0.858, 0.7588], ["Ga", 0.7061, 0.5892, 0.1088], ["Ga", 0.9638, 0.2175, 0.3648], ["O", 0.8874, 0.0774, 0.3701], ["O", 0.9052, 0.2785, 0.5014], ["O", 0.4764, 0.063, 0.0947], ["Sc", 0.6263, 0.3447, 0.2309], ["Ga", 0.6137, 0.6186, 0.8676], ["O", 0.0443, 0.9859, 0.9361], ["O", 0.7437, 0.1418, 0.8149], ["Sc", 0.3494, 0.5875, 0.4808], ["O", 0.8731, 0.3369, 0.7618], ["O", 0.7163, 0.1491, 0.5609], ["O", 0.2525, 0.5525, 0.6365], ["O", 0.1993, 0.7464, 0.7399], ["O", 0.2512, 0.0922, 0.1048], ["Ga", 0.7212, 0.7911, 0.5602], ["Sc", 0.19, 0.0447, 0.3103], ["O", 0.5772, 0.3141, 0.3955], ["O", 0.799, 0.6403, 0.9755], ["O", 0.3535, 0.1345, 0.3183], ["Sc", 0.264, 0.6836, 0.0532], ["O", 0.8928, 0.8339, 0.1082], ["O", 0.8961, 0.094, 0.0796], ["Sc", 0.6118, 0.0041, 0.2098], ["Sc", 0.3434, 0.6362, 0.7614], ["O", 0.9179, 0.3022, 0.2251], ["O", 0.7482, 0.9249, 0.2827], ["O", 0.7678, 0.421, 0.3448], ["O", 0.0744, 0.9726, 0.1679], ["O", 0.0742, 0.457, 0.27]]}, "run_times": ["r²SCAN and HSE06 on the channel in our DFT code, 2 runs (3 to 12 atoms): 24 to 45 s each on 16 vCPUs (AMD EPYC, Intel Xeon).", "melt, quench and vibrations of the glass with PET-MAD, 6 runs (115 atoms): 1,354 to 2,599 s each on 4 vCPUs (AMD EPYC, Intel Xeon).", "r²SCAN relaxation of the glass in our DFT code, 6 runs (115 atoms): 100 to 635 s each on 16 vCPUs (AMD EPYC, Intel Xeon).", "levels of the glass in our DFT code, once with HSE06 and twice with dielectric-dependent PBE0, 6 runs (115 atoms): 388 to 642 s each on 16 vCPUs (AMD EPYC).", "melt and quench of the film with PET-MAD, 16 runs (142 atoms): 1,538 to 1,865 s each on 4 vCPUs (AMD EPYC, Intel Xeon).", "relaxation of the sheet on the film with PET-MAD and D3, 16 runs (178 atoms): 248 to 851 s each on 4 vCPUs (AMD EPYC, Intel Xeon).", "r²SCAN+rVV10 relaxation of the stack in our DFT code, 16 runs (178 atoms): 82 to 169 s each on 16 vCPUs (AMD EPYC, Intel Xeon)."]}